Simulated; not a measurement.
{"formula": "Ag3SnSe2S2", "space_group": "C2", "property": "plasma frequency and Fermi velocity", "method": {"name": "r²SCAN+rVV10", "program": "The DFT code and BoltzTraP2 26.3.1", "known_error": "In our tests on 28 metals, its plasma frequencies missed the measured ones by 13% in the median and were mostly too high, most of all in the magnets Fe and FeSn, at 1.7 and 2.6 times the measured."}, "notes": ["BoltzTraP2 interpolated the bands from 282 irreducible k-points. The sums over the Fermi surface are at 300 K, without spin–orbit coupling. The plasma frequency is Drude's, unscreened. All electrons are taken to have one mean free path λ, which isn't calculated. Correlations that make electrons heavier are left out."], "structure": {"cell": {"a": 13.087, "b": 5.824, "c": 5.854, "beta": 116.39}, "sites": [["Ag", "2a", 0, 0, 0], ["Ag", "4c", 0.2497, 0.0133, 0.7213], ["Sn", "2b", 0, 0.5169, 0.5], ["Se", "4c", 0.1281, 0.266, 0.8755], ["S", "4c", 0.1193, 0.7558, 0.3771]], "relaxed_in": "r²SCAN+rVV10", "starting_structure": "a calculated one from the Open Quantum Materials Database"}, "values": {"plasma_frequency_eV": 2.48, "rms_fermi_velocity_1e5_m_per_s": 2.85, "resistivity_times_mean_free_path_1e-16_ohm_m2": 25.2, "lowest_plasma_frequency_eV": 2.39, "highest_plasma_frequency_eV": 2.53, "resistivity_times_mean_free_path_along_best_axis_1e-16_ohm_m2": 24.0, "resistivity_times_mean_free_path_along_worst_axis_1e-16_ohm_m2": 28.0}, "ground_state": {"method": "r²SCAN+rVV10", "program": "dft", "energy_above_hull_meV_per_atom": 63, "magnetic_order": "none"}, "notes_on_the_results": {"notes": ["The plasma frequency is 2.53 eV at 9° from [10−1], 2.51 along b and 2.39 at 28° from the normal to the ab plane, with a root mean square of 2.48. On their own k-mesh, these sums have 0.72 states per eV and atom at the Fermi level.", "The resistivity times λ is 24.0 × 10⁻¹⁶ Ω m² along b, 24.1 at 19° from [10−1] and 28.0 at 26° from [101], with a harmonic mean of 25.2."]}, "run_times": {"this_property": ["r²SCAN+rVV10 single point with band energies, 3 runs (8 atoms, 245 k-points): from 15 s (bands at 102 k-points) to 23 s (bands at 282 k-points) on 16 vCPUs (AMD EPYC), summing to 56 s.", "BoltzTraP2, band interpolation and Boltzmann transport, 2 runs (8 atoms, 3 bands): 3 s (102 irreducible k-points) and 3 s (282 irreducible k-points) on 4 vCPUs (AMD EPYC).", "Together these used 15 vCPU-minutes."]}}